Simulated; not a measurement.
{"formula": "K2CdSeS", "space_group": "P2_1/m", "property": "effective masses", "method": {"name": "r²SCAN+rVV10 without spin–orbit coupling or phonons, as the bare bands' conductivity masses, averaged over each edge's carriers at 300 K", "program": "The DFT code and BoltzTraP2 26.3.1", "known_error": "In our tests against HSE06 with spin–orbit coupling, r²SCAN's mean masses were 8% off for the electrons of 12 semiconductors and 13% off for the holes of nine, which were mostly too light."}, "notes": ["A carrier's mass is the harmonic mean over directions.", "The distance to the next band is the least at one k-point, among the states within 0.1 eV of the edge.", "The remaining notes are on the crystal's structure and ground state.", "The gap in r²SCAN+rVV10 is typically 20 to 30% too narrow, by our tests."], "caution": "The crystal's structure or ground state is in some doubt; see the notes after the results.", "values": {"electron_mass_mₑ": 0.29, "electron_masses_by_direction_mₑ": {"along b": 0.2, "at 8° from the normal to the bc plane": 0.33, "at 8° from c": 0.42}, "electron_density_of_states_mass_mₑ": 0.29, "effective_density_of_conduction_states_at_300_K_per_cm3": 4e+18, "conduction_bottom_at": "Γ", "distance_to_the_next_conduction_band_eV": 0.69, "hole_mass_mₑ": 2.2, "hole_masses_by_direction_mₑ": {"along b": 0.8, "at 2° from [101]": 10, "at 12° from [10−1]": 36}, "hole_density_of_states_mass_mₑ": 3.8, "effective_density_of_valence_states_at_300_K_per_cm3": 1.8e+20, "valence_top_at": "Γ", "distance_to_the_next_valence_band_eV": 0.0}, "structure": {"cell": {"a": 7.253, "b": 4.507, "c": 9.274, "beta": 96.44}, "sites": [["K", "2e", 0.12, 0.25, 0.3553], ["K", "2e", 0.2364, 0.25, 0.927], ["Cd", "2e", 0.5315, 0.25, 0.6539], ["Se", "2e", 0.6793, 0.25, 0.3855], ["S", "2e", 0.7844, 0.25, 0.851]], "relaxed_in": "r²SCAN+rVV10", "starting_structure": "a calculated one from the Alexandria database"}, "ground_state": {"method": "r²SCAN+rVV10", "program": "dft", "energy_above_hull_meV_per_atom": 48, "magnetic_order": "none"}, "notes_on_the_results": {"notes": ["The remaining notes are on the crystal's structure and ground state.", "The crystal's relaxation moved far from the starting structure."]}, "run_times": {"this_property": ["r²SCAN+rVV10 single point with band energies, 6 runs (10 atoms, 36 k-points): from 9 s (bands at 260 k-points) to 19 s (bands at 320 k-points) on 16 vCPUs, summing to 93 s.", "BoltzTraP2, band interpolation and Boltzmann transport (10 atoms, 6 bands, 688 irreducible k-points): 26 s on 4 vCPUs (AMD EPYC).", "Together these used 27 vCPU-minutes."]}}